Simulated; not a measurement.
{"formula": "ZnCr2O4", "space_group": "Fd-3m", "property": "the optical frequencies, with the atoms that move in each", "method": {"name": "lattice dynamics at Γ, starting from the crystal as relaxed in HSEsol", "program": "our DFT code", "run_in": "HSEsol", "as_run": ["Our DFT code calculated the vibrations at Γ by perturbation theory in HSEsol, for the relaxed crystal, in its magnetic order and averaged over that order's domains. The force constants come from a coarser k-mesh than usual, on which soft polar vibrations come out too soft."], "in_general": "The harmonic frequencies at the zone centre of the primitive cell are calculated in the ground state's own method and magnetic order, for a metal or an insulator. They leave out the longitudinal shift, anharmonicity and the rest of the zone, so they can't show that a crystal is stable. Against 15 or more crystals' measurements, r²SCAN's and HSE06's highest frequency was typically 2 or 3% off, more if soft. Our DFT code gives the force constants, or VASP the forces on displaced atoms, from which our own scripts take them. The scripts impose the crystal's symmetry and the acoustic sum rule, and find the modes."}, "notes": ["Our DFT code calculated the vibrations at Γ by perturbation theory in HSEsol, for the relaxed crystal, in its magnetic order and averaged over that order's domains. The force constants come from a coarser k-mesh than usual, on which soft polar vibrations come out too soft."], "values": {"lowest_optical_vibration_at_Γ_in_cm⁻¹": 190, "highest_vibration_at_Γ_without_the_longitudinal_shift_in_cm⁻¹": 715}, "structure": {"origin_choice": 2, "cell": {"a": 8.245}, "sites": [["Zn", "8a", 0.125, 0.125, 0.125], ["Cr", "16d", 0.5, 0.5, 0.5], ["O", "32e", 0.2616, 0.2616, 0.2616]], "relaxed_in": "HSEsol", "starting_structure": "a measured one from the Crystallography Open Database"}, "notes_on_the_results": {"notes": ["Optical vibrations at Γ in cm⁻¹, each with the element that has the largest share of its kinetic energy: 190 (×3, 96% Zn), 191 (×3, 57% Zn), 215 (×3, 78% Cr), 322 (×2, 97% Cr), 376 (×3, 70% Cr), 452 (×3, 100% O), 472 (93% Cr), 473 (×2, 100% O), 481 (×3, 78% O), 508 (×3, 67% O), 509 (×2, 97% O), 528 (×3, 96% O), 629 (×3, 99% O), 630 (×3, 77% O), 677 (93% O), 715 (100% O). In a polar crystal these are the transverse frequencies.", "Each element's frequency in cm⁻¹, if one of its atoms moved in every primitive cell, all in step, with the other atoms held, as a root mean square over sites and directions: Zn 214, Cr 362 and O 524. The root mean square of all the frequencies at Γ, with the three acoustic ones as zero, is 448 cm⁻¹."]}, "run_times": {"this_calculation": ["Our DFT code, HSEsol DFPT Γ-point phonons with their ground state (28 atoms, 18 k-points, spin-polarised): 35 min on 32 vCPUs (AMD EPYC)."]}}